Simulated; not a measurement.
{"formula": "RbMoO3(IO3)", "space_group": "Pna2_1", "property": "point defect", "of": {"defect": "O vacancy", "site": ["O", "4a", 0.0611, 0.5183, 0.9744]}, "method": {"name": "r²SCAN supercell at one k-point, searched from several starting structures in PBEsol, corrected for its size, and set against HSE06's band edges", "program": "VASP 6.6.1, with our DFT code for the band edges and the permittivity, and pydefect 0.10.1 for the correction", "known_error": "Seven anion vacancies' levels were 0.6 eV from measured ones on average; formation energies were 0.5 eV off for Schottky and Frenkel pairs, nearly all in halides, and a like calculation of neutral oxygen vacancies was 0.8 eV off."}, "notes": ["Charges from +2 to 0 were calculated, in a supercell of 72 atoms whose images lie 10.7 Å apart. There, at one mean-value k-point, away from Γ, VASP relaxed ten defect structures with PBEsol, and then, with r²SCAN, the best at each charge that the defect held. A relaxation stops, often at its first step in the second functional, once it is predicted to gain under 4 meV more in the first or 8 meV in the second, and that gain is counted. One that runs out of steps may have up to 50 meV left. The size correction (after Kumagai and Oba) uses a static permittivity of 9 to 22 by axis. Of three sites it is on the one that is lowest at a charge of +2, by 0.42 and 0.46 eV in PBEsol. Its other charges were started only there, and on another site its levels may differ. Of the six sites that O has, only three were calculated.", "Only the nearest neighbours are listed, so longer bonds may be left out. In such a compound of Mo, HSE06's gap may be too wide as well as too narrow, and the levels' depths err with it. The edges' error also passes into the formation energies of charged states, and of those with a shallow or localised carrier.", "The remaining notes are on the crystal's structure and ground state.", "The gap in r²SCAN is typically 20 to 30% too narrow, by our tests."], "caution": "Some of these results are doubtful; see the notes after them.", "structure": {"cell": {"a": 7.744, "b": 10.315, "c": 7.38}, "sites": [["Rb", "4a", 0.0198, 0.1193, 0], ["Mo", "4a", 0.0073, 0.4697, 0.2326], ["I", "4a", 0.2219, 0.7407, 0.0678], ["O", "4a", 0.0611, 0.5183, 0.9744], ["O", "4a", 0.0717, 0.1556, 0.5623], ["O", "4a", 0.1319, 0.6516, 0.6687], ["O", "4a", 0.1359, 0.6596, 0.2705], ["O", "4a", 0.2016, 0.3916, 0.2653], ["O", "4a", 0.2193, 0.39, 0.684]], "relaxed_in": "r²SCAN", "starting_structure": "a measured one from the Crystallography Open Database"}, "values": {"host_band_gap_eV": 3.76, "stable_charges": [2, 1, 0], "further_charges_may_be_stable": true, "transition_levels": [{"charges": "+2/+1", "above_valence_band_eV": 2.62, "below_conduction_band_eV": 1.13, "kind": "electron localised at the defect"}, {"charges": "+1/0", "above_valence_band_eV": null, "below_conduction_band_eV": null}], "formation_energy_with_fermi_level_at_valence_band_top_eV": {"+2": -2.61, "+1": 0.01, "0": null}, "formation_energy_with_fermi_level_in_mid_gap_eV": 1.14, "growth_for_these_energies": {"chemical_potentials_from_elements_at_0_K_eV": {"O": -0.02}, "in_equilibrium_with": ["I₂ gas at 1000 K and 1 bar", "solid Rb₂Mo₃O₁₀ from the Materials Project", "solid RbIO₃ from the Materials Project"]}, "unpaired_electrons": {"+2": 0, "+1": 1}, "capture_of_a_carrier": {"charge_before": 1, "captures": "hole", "zero_phonon_line_eV": 2.62, "relaxation_energy_eV": 0.78, "mean_phonon_energy_meV": 81, "huang_rhys_factor": null, "classical_barrier_to_nonradiative_capture_eV": 1.08, "emission_peak_if_radiative_eV": 1.84, "emission_width_at_300_K_eV": 0.62}}, "ground_state": {"method": "r²SCAN", "program": "our DFT code", "energy_above_hull_meV_per_atom": 0, "magnetic_order": "none"}, "notes_on_the_results": {"notes": ["Aligned by the mean electrostatic potential, HSE06's valence-band top lies 0.61 eV below r²SCAN's, and its conduction-band bottom 0.32 eV above r²SCAN's, whose gap is 2.83 eV with the supercell's settings. These values leave out spin–orbit coupling, which hardly changes the ground state's gap. Unless it is said below, a deep level stays put while those edges move, so its depth changes by that edge's shift.", "At the level (+2/+1) the electron is localised on a single Mo (one with 6 O neighbours). Its energy is taken from the orbital that it fills, in the distorted cell with that orbital empty, since r²SCAN would spread it out, and moves with the conduction-band bottom from r²SCAN to HSE06. The level (+1/0) isn't given: a further electron may well be held like the one before it, but this method can't show how deeply. It isn't known whether the defect can turn negative.", "At a charge of +2, one O atom nearby moves 2.0 Å, to lie between two empty sites, and then has 2 Mo at 1.87 to 1.97 Å. At a charge of +1 the defect has the localised electron. 60% of its orbital is on one Mo, with 10% on one O and 8% on another Mo nearby. The first Mo's 6 bonds to O, of 1.71 to 2.26 Å, lengthen by between 0.00 and 0.11 Å.", "By these energies the crystal can't form from I₂ and O₂ at 1000 K and 1 bar (−1.06 eV for I and −1.10 eV for O), so the growth that needs the least of those gases is taken, whether or not it is the best.", "At a charge of +1 the defect can capture a hole from the valence-band top, which frees 2.62 eV. The atoms then move, by 3.2 amu^½ Å in mass-weighted distance, and give 0.78 eV to phonons, so the emission peaks at 1.84 eV. Of that relaxation, 0.35 eV is the correction for the cell's size, mostly for the ions' polarisation beyond it. The motion and its forces are only those within the cell. By the forces that set off that motion, the phonons' mean energy is 81 meV, and so the Huang–Rhys factor is 9.7. That makes the band 0.59 eV wide at half its height in the cold, and 0.62 eV at 300 K. The two states' parabolas cross 1.1 eV up, which is the classical barrier to capture without light. Any error in HSE06's gap passes into these energies. Stiff modes rule the phonons' mean energy, and far softer ones the atoms' motion, so that Huang–Rhys factor can't be trusted. The hole is taken from its band's edge, though by this method it first traps itself in this crystal, by 0.64 eV, which would lower the zero-phonon line by as much. In our tests in GaN, this method's emission peaks were 0.15 to 0.9 eV too low.", "These further numbers aren't settled. By r²SCAN's own states, at +2, +1 and 0, without the trapped one, (+1/0) lies 0.63 eV inside the conduction band.", "By this method an electron also traps itself in the perfect crystal, by 0.61 eV, so no more than the rest of its depth binds it to the defect.", "These numbers aren't settled, and are only for information. With the Fermi level at the valence-band top, the formation energy came out at 3.59 eV or less at a charge of 0. A bound isn't a run's energy, but that of the next charge with a weakly bound carrier added.", "With the Fermi level less than 1.31 eV above the valence-band top its energy is below zero, so it would form until it had pushed the Fermi level back."]}, "run_times": {"this_property": ["Our DFT code, r²SCAN single point (36 atoms, 3×3×3 k-mesh): 49 s on 4 vCPUs (Intel Xeon).", "Our DFT code, HSE06 single point with band energies (36 atoms, 3×3×3 k-mesh, bands at 2 k-points): 3.5 min on 32 vCPUs (Intel Xeon).", "Our DFT code, r²SCAN single point with band energies (36 atoms, 32 k-points, bands at 4 k-points): 21 s on 16 vCPUs (Intel Xeon).", "Our DFT code, r²SCAN DFPT Γ-point phonons, permittivity and Born charges with their ground state (36 atoms, 36 k-points, further k-points of its own for the field's response): 7.3 min on 16 vCPUs (Intel Xeon).", "pydefect, finite-size charge corrections, 14 runs: 2 to 4 s each on 4 vCPUs (Intel Xeon), summing to 32 s.", "Its runs, timed or not, include those on the perfect crystal, and any on an element, but not those behind its hull of competing phases."]}}